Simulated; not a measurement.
{"title": "Next cycle's ligand exchange, on α-cristobalite SiO₂(101) with 4.9 single silanols per nm²: first GeCl₄ binds at O–H and loses Cl as HCl; then H₂O replaces the grafted group's Cl with OH, releasing HCl (three times); and in this step HfCl₄ binds at the grafted group's O–H and loses Cl as HCl", "sort": "next cycle's ligand exchange", "process": "Steps of this sort occur in a precursor's half-cycle of atomic layer deposition. These molecules and this surface are one of many combinations that were calculated for comparison, and need not be a working process.", "equation": "Ge–O–H* + HfCl₄ → Ge–O–HfCl₃* + HCl", "notation": "A star marks what is bound to the surface. The atoms before a grafted atom count the surface's hydrogens that its ligands have taken, and it may be bonded to more.", "surface": "α-cristobalite SiO₂(101) with 4.9 single silanols per nm², carrying the product of O–H* + GeCl₄ → O–GeCl₃* + HCl, and then of O–GeCl₃* + H₂O → O–GeCl₂(OH)* + HCl, and then of O–GeCl₂(OH)* + H₂O → O–GeCl(OH)₂* + HCl, and then of O–GeCl(OH)₂* + H₂O → O–Ge(OH)₃* + HCl. Its Ge atom is bonded to one O of the face's own", "molecules": ["GeCl₄, germanium tetrachloride", "H₂O, water", "HfCl₄, hafnium tetrachloride", "HCl, hydrogen chloride"], "series": [{"series": "on α-cristobalite SiO₂(101) with 4.9 single silanols per nm²: first GeCl₄ binds at O–H and loses Cl as HCl; then H₂O replaces the grafted group's Cl with OH, releasing HCl (three times); and in this step MCl₄ binds at the grafted group's O–H and loses Cl as HCl", "what_changes": "the central atom M", "here": "Hf"}, {"series": "on α-cristobalite SiO₂(101) with 4.9 single silanols per nm²: first GeCl₄ binds at O–H and loses Cl as HCl; then H₂O replaces the grafted group's Cl with OH, releasing HCl (three times); and in this step HfL₄ binds at the grafted group's O–H and loses L as HL", "what_changes": "the ligand L", "here": "Cl"}, {"series": "on α-cristobalite SiO₂(101) with 4.9 single silanols per nm², at a grafted M–OH: HfCl₄ binds at O–H and loses Cl as HCl", "what_changes": "the hydroxide or amide that is grafted beneath", "here": "Ge(OH)₃"}], "method": {"slab": "The slab was cut from the bulk crystal, with two sheets of tetrahedra. Its lowest layers are held at the bulk's places, and their cut bonds are capped with H. Its top was annealed with the learned potential PET-MAD-S 1.6, and r²SCAN+rVV10 then chose among several forms. The cell has r²SCAN+rVV10's own lattice constants. For this record DFT relaxed all but the 40 held atoms of the slab's 118 (GeSi₃₂H₁₈O₆₇), in a periodic cell of 12.86 by 12.86 Å at 99° (1.63 nm²) that is 27.5 Å high.", "dft": "Plane-wave PAW DFT in our DFT code, with a cutoff of 540 eV (around which the plane waves fade out), the Γ point alone, Gaussian smearing of 0.01 eV and a dipole correction. Each gas is one molecule in a box, at the same cutoff. Structures were converged on r²SCAN+rVV10's own forces, to 0.03 eV/Å unless a doubt says otherwise, by our optimiser, in which a learned potential only chooses the next point. Each energy is then a single point with a search for lower electronic states, magnetic ones included. The values in HSE06-D3(BJ), rev-vdW-DF2, RPBE and ωB97M-V are such single points on r²SCAN+rVV10's structures, and not those methods' own minima or saddles. RPBE has no dispersion term, so can put a state that dispersion binds, as it does a large adsorbed molecule, far too high.", "search": "Paths were searched with the potential PET-MAD (PET-MAD-S 1.6, learned from r²SCAN without spin), with D3(BJ) added. From 8 choices of reacting atoms it relaxed 224 poses with the bonds half made, tried to climb from 33 of them to saddles, and drove the bonds from 20 other starts, and found 27 paths, repeats included. The choices were of these sorts: at an OH bonded to one Ge, with that group's own hydrogen; at an OH bonded to one Ge, with the proton of a neighbour, an OH bonded to one Ge. A second learned potential made 179 further searches for saddles and relaxed 200 poses of the adsorbed gas. The path that is given began as the second potential's proposal. 8 of the lowest paths were then tried in DFT. The record gives one that runs downhill from the gas if there is one, and otherwise the lowest, preferring those without side reactions. Each saddle has a negative curvature in DFT, and was followed down on both sides. A lower path, or another reaction altogether, may exist. Any barrier between the gas and the path's start wasn't searched for in DFT.", "zero_point_terms": "They are harmonic, from the vibrations of 8 atoms at and around the reacting bonds, with all the others held. Each is for r²SCAN+rVV10's own states, and needn't suit a method whose value is between others.", "warnings": "The optimiser's points go through the program's interface for dynamics, which can warn of a trajectory's energy whenever the search jumps to an unrelated structure. A real change of electronic state at a given structure shows against its single point, and is then listed as a doubt."}, "known_errors": ["This sort of step missed our check against measurements. Against 4 measured apparent activation energies, of silanes with silica's OH and of water with Al–CH₃, with zero-point terms added, r²SCAN+rVV10 was off by 0.27 eV on average (31% of their mean size), and too low in 2. On the same structures the error was 0.26 eV (30%) in HSE06-D3(BJ), 0.28 eV (33%) in rev-vdW-DF2, 0.48 eV (56%) in RPBE. Of 5 differences over 0.3 eV between those cases, r²SCAN+rVV10 had the right sign in 3, and was off by 0.45 eV (55%) on average. One reference was measured in supercritical CO₂, and one is our slope through two measured rates. No barrier of a metal precursor, or on a nitride, was checked. As a rough test of energies, one molecule's ligand exchanges in r²SCAN+rVV10 released this share of a whole cycle's measured heat, which includes the film's condensation: 72% for Al₂O₃.", "In 97 random steps of this kind, searched with one potential, a second search with twice the tries found a path more than 0.1 eV lower, or one with no barrier, in 16, where barriers averaged 0.9 eV. Three slower ones hadn't ended, and neither search can find a mechanism that wasn't among its routes.", "On our structures, mostly of non-metals, VASP's single points repeated 133 of r²SCAN+rVV10's barriers to 0.008 eV on average (1% of their mean size), and 159 reaction energies to 0.012 eV (1%). A finer k-mesh moved such values by under 0.01 eV on average (under 1%), and by 0.17 eV at most.", "Energies are electronic ones, extrapolated to no smearing, with no zero-point, thermal or entropy terms and no spin–orbit coupling. They hold for this slab and coverage, and the slab's size wasn't varied for this case."], "reacting_bonds": {"site_and_mechanism": "at an OH bonded to one Ge, with that group's own hydrogen", "bonds_to_form": ["H113–Cl121", "Hf119–O112"], "bonds_to_break": ["O112–H113"], "bonds_free_to_break_or_stay": ["Hf119–Cl121"]}, "outcome": "One saddle was found on the path. The path's largest rise is from the path's start to the products apart.", "values": [{"quantity": "barrier", "definition": "The energy of the saddle less that of the path's start.", "eV": {"r²SCAN+rVV10": 0.92, "HSE06-D3(BJ)": 0.95, "rev-vdW-DF2": 0.83, "RPBE": 0.85, "ωB97M-V": 1.0}, "agreement": "The slab's 4 methods with dispersion span 0.17 eV, or 18% of r²SCAN+rVV10's value.", "zero_point_term_to_add_eV": {"r²SCAN+rVV10": -0.15}}, {"quantity": "saddle's energy from the gas", "definition": "The energy of the saddle less that of the reactants apart. It's negative where the saddle lies below the gas's level.", "eV": {"r²SCAN+rVV10": -0.57, "HSE06-D3(BJ)": -0.54, "rev-vdW-DF2": -0.35, "RPBE": 0.7, "ωB97M-V": -0.61}, "agreement": "The slab's 4 methods with dispersion agree on the sign, and span 0.26 eV, or 46% of r²SCAN+rVV10's value. RPBE, without dispersion, has the opposite sign to r²SCAN+rVV10.", "zero_point_term_to_add_eV": {"r²SCAN+rVV10": -0.12}}, {"quantity": "reverse barrier", "definition": "The energy of the saddle less that of the path's end.", "eV": {"r²SCAN+rVV10": 0.23, "HSE06-D3(BJ)": 0.25, "rev-vdW-DF2": 0.23, "RPBE": 0.26, "ωB97M-V": 0.26}, "agreement": "The slab's 4 methods with dispersion span 0.03 eV, or 13% of r²SCAN+rVV10's value.", "zero_point_term_to_add_eV": {"r²SCAN+rVV10": -0.05}}, {"quantity": "largest rise", "definition": "Each method's own largest rise from one state to a later one, between the reactants and the products, among the states that it calculated. In r²SCAN+rVV10 it's from the path's start to the products apart.", "eV": {"r²SCAN+rVV10": 1.21, "HSE06-D3(BJ)": 1.15, "rev-vdW-DF2": 1.01, "RPBE": 0.85, "ωB97M-V": 1.19}, "agreement": "The slab's 4 methods with dispersion span 0.20 eV, or 17% of r²SCAN+rVV10's value.", "zero_point_term_to_add_eV": {"r²SCAN+rVV10": -0.16}}, {"quantity": "adsorption energy", "definition": "The energy of the path's start less that of the reactants apart. It's negative where the gas binds, before it reacts. Only places near the reacting sites were searched.", "eV": {"r²SCAN+rVV10": -1.49, "HSE06-D3(BJ)": -1.5, "rev-vdW-DF2": -1.18, "RPBE": -0.16, "ωB97M-V": -1.61}, "agreement": "The slab's 4 methods with dispersion agree on the sign, and span 0.43 eV, or 29% of r²SCAN+rVV10's value. RPBE, without dispersion, has the same sign as r²SCAN+rVV10.", "zero_point_term_to_add_eV": {"r²SCAN+rVV10": 0.02}}, {"quantity": "reaction energy", "definition": "The energy of the products apart less that of the reactants apart. It's negative where the step releases energy. The surface after was relaxed from this path's end, and may not be in its lowest form.", "eV": {"r²SCAN+rVV10": -0.27, "HSE06-D3(BJ)": -0.35, "rev-vdW-DF2": -0.17, "RPBE": 0.27, "ωB97M-V": -0.42}, "agreement": "The slab's 4 methods with dispersion agree on the sign, and span 0.25 eV, or 93% of r²SCAN+rVV10's value. RPBE, without dispersion, has the opposite sign to r²SCAN+rVV10.", "zero_point_term_to_add_eV": {"r²SCAN+rVV10": -0.14}}, {"quantity": "reaction energy to the lowest product found", "definition": "The same equation's energy, to the lowest product of a separate search over sites and conformers, which a learned potential proposed and DFT relaxed. No path to that product was calculated. This case's series take this value. Its route or site, before it relaxed: at an OH bonded to one Ge, with that group's own hydrogen. In it O112 is bonded to Ge111 and Hf119; Hf119 is bonded to O112, O104, Cl123, Cl122 and Cl120. It's the lower of the two in r²SCAN+rVV10, but in RPBE the product of the plain reaction energy lies lower.", "eV": {"r²SCAN+rVV10": -0.59, "HSE06-D3(BJ)": -0.61, "rev-vdW-DF2": -0.44, "RPBE": 0.42, "ωB97M-V": -0.66}, "agreement": "The slab's 4 methods with dispersion agree on the sign, and span 0.22 eV, or 37% of r²SCAN+rVV10's value. RPBE, without dispersion, has the opposite sign to r²SCAN+rVV10."}, {"quantity": "reaction energy before anything leaves", "definition": "The energy of the path's end less that of the reactants apart.", "eV": {"r²SCAN+rVV10": -0.79, "HSE06-D3(BJ)": -0.8, "rev-vdW-DF2": -0.58, "RPBE": 0.43, "ωB97M-V": -0.87}, "agreement": "The slab's 4 methods with dispersion agree on the sign, and span 0.29 eV, or 37% of r²SCAN+rVV10's value. RPBE, without dispersion, has the opposite sign to r²SCAN+rVV10.", "zero_point_term_to_add_eV": {"r²SCAN+rVV10": -0.07}}, {"quantity": "desorption energy of what leaves", "definition": "The energy of the products apart less that of the path's end. It includes the surface's relaxation afterwards, and no barrier to it was searched for.", "eV": {"r²SCAN+rVV10": 0.52, "HSE06-D3(BJ)": 0.45, "rev-vdW-DF2": 0.41, "RPBE": -0.17, "ωB97M-V": 0.44}, "agreement": "The slab's 4 methods with dispersion agree on the sign, and span 0.11 eV, or 21% of r²SCAN+rVV10's value. RPBE, without dispersion, has the opposite sign to r²SCAN+rVV10.", "zero_point_term_to_add_eV": {"r²SCAN+rVV10": -0.06}}], "rate_constants": {"about": "log₁₀ of rates in s⁻¹ over one saddle at one site, by harmonic transition-state theory. Each takes its method's energies, and r²SCAN+rVV10's quantum vibrations of the atoms that the zero-point terms cover, with those under 50 cm⁻¹ raised to that. The spread is that of the methods with dispersion. It isn't the whole error, since tunnelling, other paths, anharmonic motion and the other atoms' entropy are left out. None is given where a barrier is too low for the theory, or from a molecule that the method binds by under 3kT. They haven't been checked against measurements, and aren't rates of growth or etching.", "tables": [{"of": "From the gas over the saddle. It's for a free site and an ideal gas at 1 Torr, and holds while adsorbed molecules mostly desorb again. None is given where they would mostly fill the site. The products lie above this saddle, so the whole step can be far slower.", "rates": [{"celsius": 300, "log10_per_second": {"r²SCAN+rVV10": null, "HSE06-D3(BJ)": null, "rev-vdW-DF2": 4.3, "RPBE": -4.8, "ωB97M-V": null}}, {"celsius": 400, "log10_per_second": {"r²SCAN+rVV10": null, "HSE06-D3(BJ)": null, "rev-vdW-DF2": 3.9, "RPBE": -3.9, "ωB97M-V": null}}]}, {"of": "From the path's start over the saddle. The molecule can desorb instead, so this doesn't rank gases by how readily they react. The products lie above this saddle, so the whole step can be far slower.", "rates": [{"celsius": 100, "log10_per_second": {"r²SCAN+rVV10": 2.4, "HSE06-D3(BJ)": 1.9, "rev-vdW-DF2": 3.6, "RPBE": 3.3, "ωB97M-V": 1.3}, "spread_in_decades": 2.3}, {"celsius": 200, "log10_per_second": {"r²SCAN+rVV10": 4.6, "HSE06-D3(BJ)": 4.3, "rev-vdW-DF2": 5.6, "RPBE": 5.4, "ωB97M-V": 3.8}, "spread_in_decades": 1.8}, {"celsius": 300, "log10_per_second": {"r²SCAN+rVV10": 6.1, "HSE06-D3(BJ)": 5.9, "rev-vdW-DF2": 6.9, "RPBE": null, "ωB97M-V": 5.4}, "spread_in_decades": 1.5}, {"celsius": 400, "log10_per_second": {"r²SCAN+rVV10": 7.2, "HSE06-D3(BJ)": 7.0, "rev-vdW-DF2": 7.9, "RPBE": null, "ωB97M-V": 6.6}, "spread_in_decades": 1.3}]}, {"of": "Backwards from the path's end over the saddle. The molecule can desorb instead, so this doesn't rank gases by how readily they react.", "rates": [{"celsius": 100, "log10_per_second": {"r²SCAN+rVV10": 10.2, "HSE06-D3(BJ)": 9.8, "rev-vdW-DF2": 10.1, "RPBE": null, "ωB97M-V": 9.7}, "spread_in_decades": 0.5}, {"celsius": 200, "log10_per_second": {"r²SCAN+rVV10": 10.7, "HSE06-D3(BJ)": 10.4, "rev-vdW-DF2": 10.6, "RPBE": null, "ωB97M-V": 10.4}, "spread_in_decades": 0.3}, {"celsius": 300, "log10_per_second": {"r²SCAN+rVV10": 11.1, "HSE06-D3(BJ)": 10.8, "rev-vdW-DF2": 11.0, "RPBE": null, "ωB97M-V": 10.8}, "spread_in_decades": 0.3}, {"celsius": 400, "log10_per_second": {"r²SCAN+rVV10": 11.3, "HSE06-D3(BJ)": 11.1, "rev-vdW-DF2": 11.3, "RPBE": null, "ωB97M-V": 11.1}, "spread_in_decades": 0.2}]}]}, "states": {"about": "All of these are r²SCAN+rVV10's, unless a key names another method. An atom's number is its place in the cell, and a bonded neighbour is any atom within about 1.3 times the sum of the covalent radii, which at a saddle can be a mere contact. Energies count from the surface before the step, with any arriving gas far away. An imaginary wavenumber is from DFT's curvature along a direction that the optimiser's model gave, so its size is a lower limit. Stiff vibrations are the harmonic ones above 1300 cm⁻¹, of the atoms around the reacting bonds alone. A slab's gap and edges are those of the whole thin slab at its k-points, surface states and underside included, so they aren't the material's own. Where a molecule has no bound empty level, its LUMO is a state of its box. The dipole is the whole cell's, and is positive where its positive end is on top.", "in_order": [{"state": "the surface before the step", "is": "a minimum", "lengths_Å": {"O112–H113": 0.98}, "stiff_vibrations_per_cm": [3547], "bonded_neighbours_Å": {"O112": "H113 0.98, Ge111 1.76", "H113": "O112 0.98"}, "bader_charges_e": {"O112": -1.26, "H113": 0.63}, "gap_eV": {"r²SCAN+rVV10": 6.5, "HSE06-D3(BJ)": 7.58}, "band_edges_from_the_vacuum_eV": {"r²SCAN+rVV10": {"highest_filled": -8.07, "lowest_empty": -1.57}, "HSE06-D3(BJ)": {"highest_filled": -8.97, "lowest_empty": -1.38}}, "dipole_e_Å": 0.08}, {"state": "the arriving gas", "is": "a molecule of HfCl₄", "lengths_Å": {"Hf119–Cl121": 2.3}, "bonded_neighbours_Å": {"Hf119": "Cl121 2.30, Cl120 2.30, Cl122 2.30, Cl123 2.30", "Cl121": "Hf119 2.30"}, "bader_charges_e": {"Hf119": 2.39, "Cl121": -0.6}, "homo_lumo_gap_eV": {"r²SCAN+rVV10": 5.88, "HSE06-D3(BJ)": 6.82}}, {"state": "the path's start", "is": "a minimum", "energy_eV": -1.49, "lengths_Å": {"H113–Cl121": 2.63, "Hf119–O112": 2.29, "O112–H113": 0.98, "Hf119–Cl121": 2.38}, "stiff_vibrations_per_cm": [3430], "bonded_neighbours_Å": {"O112": "H113 0.98, Ge111 1.79, Hf119 2.29", "H113": "O112 0.98", "Hf119": "O112 2.29, O104 2.30, Cl120 2.33, Cl122 2.34, Cl121 2.38, Cl123 2.47", "Cl121": "Hf119 2.38"}, "bader_charges_e": {"O112": -1.3, "H113": 0.66, "Hf119": 2.54, "Cl121": -0.64, "sum over the atoms from the gas": -0.06}, "gap_eV": {"r²SCAN+rVV10": 5.22, "HSE06-D3(BJ)": 6.15}, "dipole_e_Å": -0.56, "other_bonds_since_the_reactants": "O104–Hf119 formed"}, {"state": "the saddle", "is": "a saddle", "energy_eV": -0.57, "lengths_Å": {"H113–Cl121": 1.39, "Hf119–O112": 2.05, "O112–H113": 1.53, "Hf119–Cl121": 2.69}, "angles_deg": {"O112–H113–Cl121": 136, "Hf119–Cl121–H113": 68, "H113–O112–Hf119": 88, "Cl121–Hf119–O112": 68}, "imaginary_wavenumber_per_cm": 388, "stiff_vibrations_per_cm": [1810], "bonded_neighbours_Å": {"O112": "Ge111 1.74, Hf119 2.05", "H113": "Cl121 1.39", "Hf119": "O112 2.05, O104 2.32, Cl120 2.33, Cl122 2.36, Cl123 2.39, Cl121 2.69", "Cl121": "H113 1.39, Hf119 2.69"}, "bader_charges_e": {"O112": -1.29, "H113": 0.48, "Hf119": 2.55, "Cl121": -0.47}, "gap_eV": {"r²SCAN+rVV10": 5.01, "HSE06-D3(BJ)": 6.0}, "dipole_e_Å": -0.38, "other_bonds_since_the_reactants": "O104–Hf119 formed"}, {"state": "the path's end", "is": "a minimum", "energy_eV": -0.79, "lengths_Å": {"H113–Cl121": 1.35, "Hf119–O112": 1.97, "O112–H113": 2.68, "Hf119–Cl121": 2.76}, "stiff_vibrations_per_cm": [2089], "bonded_neighbours_Å": {"O112": "Ge111 1.71, Hf119 1.97", "H113": "Cl121 1.35", "Hf119": "O112 1.97, O104 2.35, Cl120 2.33, Cl123 2.38, Cl122 2.39, Cl121 2.76", "Cl121": "H113 1.35, Hf119 2.76"}, "bader_charges_e": {"O112": -1.3, "H113": 0.44, "Hf119": 2.56, "Cl121": -0.43}, "gap_eV": {"r²SCAN+rVV10": 5.0, "HSE06-D3(BJ)": 5.99}, "dipole_e_Å": -0.51, "other_bonds_since_the_reactants": "O104–Hf119 formed"}, {"state": "the surface after the step", "is": "a minimum", "lengths_Å": {"Hf119–O112": 1.92}, "bonded_neighbours_Å": {"O112": "Ge111 1.73, Hf119 1.92", "Hf119": "O112 1.92, O104 2.33, Cl120 2.34, Cl122 2.35, Cl123 2.37"}, "bader_charges_e": {"O112": -1.28, "Hf119": 2.54}, "gap_eV": {"r²SCAN+rVV10": 5.44, "HSE06-D3(BJ)": 6.31}, "band_edges_from_the_vacuum_eV": {"r²SCAN+rVV10": {"highest_filled": -7.79, "lowest_empty": -2.36}, "HSE06-D3(BJ)": {"highest_filled": -8.42, "lowest_empty": -2.11}}, "dipole_e_Å": -0.3, "other_bonds_since_the_reactants": "O104–Hf119 formed"}, {"state": "the leaving gas", "is": "a molecule of HCl", "lengths_Å": {"H113–Cl121": 1.28}, "stiff_vibrations_per_cm": [2972], "bonded_neighbours_Å": {"H113": "Cl121 1.28", "Cl121": "H113 1.28"}, "bader_charges_e": {"H113": 0.29, "Cl121": -0.29}, "homo_lumo_gap_eV": {"r²SCAN+rVV10": 7.77, "HSE06-D3(BJ)": 8.29}}]}, "structures": {"about": "Positions in Å of the reacting groups and the atoms that hold them, with the vacuum along +z. The slab is periodic in its plane, so two bonded atoms may be printed a cell apart. The minima and saddles are r²SCAN+rVV10's.", "the path's start": "O104 4.91 11.50 14.22; Ge111 1.03 11.70 15.43; O112 2.50 12.68 15.68; H113 2.38 13.56 15.25; Hf119 4.64 12.29 16.37; Cl120 4.03 12.87 18.54; Cl121 4.86 14.43 15.35; Cl122 6.91 11.82 16.70; Cl123 3.82 9.96 16.49", "the saddle": "O104 4.90 11.39 14.18; Ge111 1.22 11.67 15.41; O112 2.73 12.46 15.78; H113 3.27 13.82 15.33; Hf119 4.63 11.99 16.40; Cl120 4.28 12.62 18.61; Cl121 4.50 14.46 15.34; Cl122 6.98 12.21 16.35; Cl123 4.20 9.65 16.63", "the path's end": "O104 4.87 11.45 14.21; Ge111 1.12 11.56 15.38; O112 2.62 12.16 15.93; H113 2.95 14.63 14.94; Hf119 4.52 12.11 16.44; Cl120 4.19 12.82 18.64; Cl121 4.25 14.60 15.29; Cl122 6.82 12.75 16.26; Cl123 4.63 9.76 16.77"}, "run_times": ["search for the lowest product with the learned potential PET-MAD and D3(BJ), 5 runs (117 to 123 atoms): 375 to 732 s each on 16 vCPUs (AMD EPYC).", "first guesses at the step's saddles with the learned potential PET-MAD and D3(BJ), 5 runs (117 to 123 atoms): 336 to 638 s each on 16 vCPUs (AMD EPYC, Intel Xeon).", "relaxations with a learned potential, and not DFT, 6 runs (115 to 123 atoms): 14 to 52 s each on one shared H100.", "checks of the proposed structures with the learned potential PET-MAD and D3(BJ), 6 runs (117 to 123 atoms): 23 to 363 s each on 8 vCPUs (AMD EPYC, Intel Xeon).", "r²SCAN+rVV10 relaxation in our DFT code, with the learned potential PET-MAD choosing the steps, 31 runs (112 to 123 atoms): 25 to 199 s each on 16 vCPUs (AMD EPYC, Intel Xeon, Intel Xeon 6975P-C).", "r²SCAN+rVV10 single point in our DFT code, with a search for lower electronic states, 34 runs (112 to 123 atoms): 40 to 349 s each on 16 vCPUs (AMD EPYC, Intel Xeon, Intel Xeon 6975P-C).", "r²SCAN+rVV10 relaxation of a molecule in our DFT code, with the learned potential PET-MAD choosing the steps, 4 runs (2 to 5 atoms): 12 to 72 s each on 8 vCPUs (AMD EPYC, Intel Xeon).", "r²SCAN+rVV10 single point of a molecule in our DFT code, with a search for lower electronic states, 4 runs (2 to 5 atoms): 15 to 31 s each on 8 vCPUs (AMD EPYC, Intel Xeon).", "search for the step's paths with the learned potential PET-MAD and D3(BJ) (123 atoms): 4,368 s on 16 vCPUs (AMD EPYC).", "searches for saddles and their ends with a learned potential, and not DFT, 3 runs (123 atoms): 31 to 449 s each on one shared H100.", "turning groups about their bonds, with no energies: 3 s on 4 vCPUs (Intel Xeon).", "r²SCAN+rVV10 search for saddles and their ends in our DFT code, with the learned potential PET-MAD choosing the steps (123 atoms): 1,049 s on 16 vCPUs (AMD EPYC).", "rev-vdW-DF2 single point in our DFT code, with a search for lower electronic states, 2 runs (118 to 121 atoms): 62 to 101 s each on 16 vCPUs (Intel Xeon, Intel Xeon 6975P-C).", "RPBE single point in our DFT code, with a search for lower electronic states, 2 runs (118 to 121 atoms): 70 to 78 s each on 16 vCPUs (AMD EPYC, Intel Xeon).", "HSE06-D3(BJ) single point in our DFT code, with a search for lower electronic states, 2 runs (118 to 121 atoms): 508 to 512 s each on 16 vCPUs (AMD EPYC 9755).", "ωB97M-V single point in our DFT code, with a search for lower electronic states, 2 runs (118 to 121 atoms): 1,637 to 1,728 s each on 16 vCPUs (Intel Xeon, Intel Xeon Platinum 8488C).", "rev-vdW-DF2 single point of a molecule in our DFT code, with a search for lower electronic states, 2 runs (2 to 5 atoms): 15 to 22 s each on 8 vCPUs (AMD EPYC).", "RPBE single point of a molecule in our DFT code, with a search for lower electronic states, 2 runs (2 to 5 atoms): 8 s each on 8 vCPUs (AMD EPYC).", "HSE06-D3(BJ) single point of a molecule in our DFT code, with a search for lower electronic states, 2 runs (2 to 5 atoms): 11 to 24 s each on 8 vCPUs (AMD EPYC).", "ωB97M-V single point of a molecule in our DFT code, with a search for lower electronic states, 2 runs (2 to 5 atoms): 36 to 49 s each on 8 vCPUs (AMD EPYC).", "rev-vdW-DF2 single points on 4 structures in our DFT code, with a search for lower electronic states (123 atoms): 580 s on 16 vCPUs (AMD EPYC).", "RPBE single points on 4 structures in our DFT code, with a search for lower electronic states (123 atoms): 426 s on 16 vCPUs (AMD EPYC).", "HSE06-D3(BJ) single points on 4 structures in our DFT code, with a search for lower electronic states (123 atoms): 1,839 s on 16 vCPUs (AMD EPYC 9755).", "ωB97M-V single points on 4 structures in our DFT code, with a search for lower electronic states (123 atoms): 4,390 s on 16 vCPUs (Intel Xeon 6975P-C).", "r²SCAN+rVV10 force constants by finite differences in our DFT code, 5 runs (118 to 123 atoms): 267 to 1,452 s each on 16 vCPUs (AMD EPYC, Intel Xeon, Intel Xeon 6975P-C).", "r²SCAN+rVV10 force constants by finite differences in our DFT code, 2 runs (2 to 5 atoms): 29 to 82 s each on 8 vCPUs (AMD EPYC)."]}